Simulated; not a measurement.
{"formula": "Sc3OsC4", "space_group": "Immm", "property": "Mössbauer parameters", "of": {"nucleus": "189Os"}, "method": {"name": "r²SCAN", "program": "dft", "known_error": "These runs use's own PAW data, which differ from the ground state's."}, "notes": ["The parameters are for atoms at rest. Velocities are for the γ ray of 36.2 keV. The coupling is eQVzz, for the ground level's tabulated quadrupole moment Q of +860 mb (Stone, IAEA, INDC(NDS)-0833, 2021).", "The isomer shift is against a source of ¹⁸⁹Ir, from the density at the nucleus by a straight line that is fitted to the measured shifts of 5 sites. So few sites, none of them in an alloy, make the known error itself unsure, and three of them are complex ions, which we calculated in salts of our own choice. We haven't compared this nucleus's calculated couplings with measured ones.", "Spin–orbit coupling is left out, which can move the gradients at and beside Os. In our tests it moved some heavy elements' by next to nothing, and Bi's in Bi₂Se₃ by over half."], "structure": {"cell": {"a": 3.34, "b": 4.473, "c": 12.345}, "sites": [["Sc", "2a", 0, 0, 0], ["Sc", "4j", 0.5, 0, 0.3092], ["Os", "2c", 0.5, 0.5, 0], ["C", "8l", 0, 0.3392, 0.3717]], "relaxed_in": "r²SCAN", "starting_structure": "a measured one from the Crystallography Open Database"}, "values": {"sites": {"Os": {"isomer_shift_mm_per_s": -0.05, "quadrupole_coupling_mm_per_s": 30.15, "Vzz_1e21_V_per_m2": 42.3, "asymmetry": 0.21, "Vzz_axis": "along a"}}}, "ground_state": {"method": "r²SCAN", "program": "dft", "energy_above_hull_meV_per_atom": 2, "magnetic_order": "none"}, "notes_on_the_results": {"notes": ["By Löwdin's projections in the DFT code, Os's d orbitals hold 6.86 electrons, and dxy + dx²−y² − (dxz + dyz)/2 − dz² is −0.04, with z along the axis of Vzz. These counts move charge from anions to cations, so they compare only between sites with like neighbours, and to about 0.03 electron. A positive imbalance makes Vzz more positive, but uneven p orbitals, which aren't counted, often outweigh it."]}, "run_times": {"this_property": ["r²SCAN single point with electric field gradients (8 atoms, 4,608 k-points): 56 s on 4 vCPUs (Intel Xeon).", "r²SCAN single point with electric field gradients on a coarser k-mesh as a check (8 atoms, 2,160 k-points): 40 s on 4 vCPUs (Intel Xeon).", "r²SCAN single point (8 atoms, 960 k-points): 18 s on 4 vCPUs (AMD EPYC).", "Together these used 7.6 vCPU-minutes."]}}